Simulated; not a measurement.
{"formula": "Sc2AlVO6", "space_group": "R3", "property": "refractive index and optical absorption", "method": {"name": "r²SCAN+U by independent particles, moved to HSE06's gap, without excitons, local fields, phonons or spin–orbit coupling", "program": "dft", "known_error": "We have no test on magnets, and in our tests on 54 other crystals with direct gaps over 1.2 eV, it missed the refractive index measured below the gap by 3% on average."}, "notes": ["In a magnet one shift for all transitions is crude, and those within an ion's own shell, which colour many such crystals, are missing.", "The onsets share the error of HSE06's gap. In our tests on seven magnetic oxides of Ti or V, HSE06's gap was 0.9 to 2.2 eV wider than the measured one.", "The remaining notes are on the crystal's structure and ground state.", "In our tests on oxides, the gap in r²SCAN with a U missed measured ones by 0.5 eV on average, and was about as often too wide as too narrow.", "r²SCAN+U can choose the wrong magnetic order, or give one to a crystal that really has none."], "caution": "Some of these results are doubtful; see the notes after them.", "structure": {"cell": {"a": 5.133, "c": 13.593}, "sites": [["Sc", "3a", 0, 0, 0], ["Sc", "3a", 0, 0, 0.499], ["Al", "3a", 0, 0, 0.2116], ["V", "3a", 0, 0, 0.7123], ["O", "9b", 0.048, 0.3415, 0.2792], ["O", "9b", 0.0566, 0.695, 0.7834]], "relaxed_in": "r²SCAN+U (U = 1 eV on V)", "starting_structure": "a calculated one from the Alexandria database"}, "values": {"refractive_index_at_long_wavelengths": 2.0, "electronic_permittivity": 3.99, "refractive_index_at_589_nm": 2.04, "refractive_index_at_589_nm_by_polarisation": {"across c": 2.06, "along c": 2.0}, "birefringence_at_long_wavelengths": 0.06, "birefringence_at_589_nm": 0.064, "abbe_number": 34, "onset_of_direct_absorption_at_1_per_μm_eV": 3.16, "onset_above_band_gap_eV": 0.09, "onset_of_direct_absorption_at_10_per_μm_eV": 5.3, "direct_absorption_at_589_nm_per_μm": 0, "efficiency_of_an_ideal_solar_cell_0.5_μm_thick_by_direct_absorption_percent": 1.5}, "ground_state": {"method": "r²SCAN+U", "program": "dft", "energy_above_hull_meV_per_atom": 51, "magnetic_order": "antiferromagnetic"}, "notes_on_the_results": {"notes": ["Every transition is moved up by 1.56 eV, which makes the least direct gap 3.13 eV, as in HSE06. The band gap in HSE06 is 3.08 eV, and without phonons nothing is absorbed between the two.", "The transition across r²SCAN+U's least direct gap is forbidden or nearly so: its Kane energy 2|p|²/m is under 0.01 eV. No transition at that point up to 3.0 eV higher has a mean Kane energy of 1 eV.", "Some polarisation reaches 1 per μm at 3.14 eV, and at 3.25 eV all of them do, a spread of 0.10 eV. By axis, it is first reached at 3.18 eV across c and 3.15 eV along c.", "Up to 10 eV, the mean ε₂, smoothed, has 5 peaks, of which the lowest in energy and the most prominent are 0.25 at 3.3 eV, 1.5 at 5.5 eV, 5.3 at 8.4 eV and 5.3 at 9.0 eV.", "Sunlight (AM1.5G) offers 1.5 mA/cm² above the band gap of 3.08 eV, of which a film 500 nm thick on a mirror, with no reflection at its front, absorbs 0.6 by direct transitions. With only the radiative loss of a perfect absorber with that gap, a film's efficiency would be 1.5%.", "The order of its spins splits polarisations that the given structure makes alike, so the spread of the onsets is unsure, and the birefringence may owe something to that order."]}, "run_times": {"this_property": ["HSE06 single point with band energies (20 atoms, 32 k-points, bands at 1 k-point, spin-polarised): 96 s on 16 vCPUs (AMD EPYC).", "r²SCAN+U single point with independent-particle optics, 2 runs (20 atoms, 256 k-points, spin-polarised): 77 s (1 k-point for the optics, 57 empty bands) and 34 min (80 empty bands) on 16 vCPUs (AMD EPYC).", "Together these used 9.9 vCPU-hours."]}}